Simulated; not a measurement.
{"step": "C2H5* → C2H4* + H*", "face": "CsCl-type RuSi(110)", "about": "Part of a network of reactions for the thermal atomic layer deposition of RuSi on itself. The slab was cut from the crystal at rev-vdW-DF2's lattice (a = 2.931 Å), and is 6.3 Å thick, with its lowest 50% of atoms held and Ru and Si outermost. In rev-vdW-DF2 it had the lowest surface energy of 8 endings of 5 low-index faces that aren't polar, each in its smallest cell, at chemical potentials midway between those of the film's equilibria with its two neighbouring solids. In rev-vdW-DF2's tests of this slab with Cl, CO and an adatom, a finer k-mesh than the energies' moved an energy of adsorption by up to 0.03 eV (1.5%), a wider cell (where the site was the same) by 0.02 eV (1.1%), and more held layers by 0.04 eV (2.2%), where the percentages are of those energies' mean size. The film is taken to be this form of the crystal, though it may grow in another, or be amorphous.", "method": "Plane-wave PAW DFT in our DFT code. rev-vdW-DF2 made the structures and vibrations, from starts that learned potentials proposed, and r²SCAN+rVV10, optB88-vdW and RPBE are single points on those structures. optB88-vdW is close kin to rev-vdW-DF2, so their agreement shows little, and RPBE has no dispersion, so it binds large fragments too weakly. A star marks what is adsorbed. Each fragment is alone in its cell on a clean face, where a film that grows is crowded and rough. Energies are electronic, with no zero-point energy unless they say so. The slab is Ru32Si32, with its lowest 32 atoms held, in a cell of 0.97 nm² by 22.5 Å, with a dipole correction. Its k-mesh is 2×2 shifted for structures and 3×3 for energies, which are extrapolated from a Gaussian smearing of 0.2 eV. Each energy had a search for lower electronic states. rev-vdW-DF2's also tested for a magnet, and the other methods have spin only where it found one. Wavenumbers are with the slab held still, so by the reduced mass the stretch of a bond to one of its atoms is too low, by up to about half where that atom is much the lighter. Reactants and products are each at their lowest found, and apart, from runs that aren't among those timed here. Atoms count as bonded within 1.22 times the sum of their covalent radii plus 0.1 Å, and hollows of different stacking aren't told apart.", "search": "The learned potential PET-MAD began 18 scans and 40 guesses with the bonds half made, and refined the lowest, which it also tried at 24 other places. Another learned potential climbed from 32 copies of the lowest tops. DFT tried 3 of the lowest paths, and a lower one may exist. Moves between sites and conformers are taken to be faster than the step. One calculator jumped between all these structures, which is the likely cause of any warning on its trajectory's energy.", "known_errors": ["Against 15 barriers of small molecules on Ru, Rh, Ir and NiAl, derived from measurements (three are those of functionals that match molecular beams, one of them RPBE), the mean absolute error was 0.41 eV (46% of the mean size) in rev-vdW-DF2, 0.50 (55%) in r²SCAN+rVV10, 0.35 (39%) in optB88-vdW and 0.16 (18%) in RPBE. On average rev-vdW-DF2 put the 7 from the gas 0.56 eV (77%) too low, the 5 splittings on the surface 0.29 eV (31%) too low and the 3 recombinations 0.28 eV (22%) too high. In rev-vdW-DF2, 29 differences between them of over 0.2 eV (0.87 on average) were 58% off, and 86% had the right sign. So rev-vdW-DF2 missed our pass mark (0.2 eV and 25%, with differences under 50% off and 85% right in sign). RPBE met it. Trends between faces are barely tested. No measured case had a halogen, a precursor or a large ligand, or was on Mo or a silicide.", "A random 162 steps were searched again on PET-MAD alone, about three times as hard and from another seed. In rev-vdW-DF2 its top was over 0.1 eV lower (about 14% of a typical barrier) in 24, and that much higher in 11. Only 10 of the lower ones were converged saddles that lead to the products, and those were at most 0.5 eV lower.", "As a test of the program alone, VASP made r²SCAN+rVV10 single points on the same structures for 1099 steps of smaller fragments without spin. Its barriers differed from our DFT code's by a mean 0.004 eV (0.6% of their mean size), and by at most 0.03."], "outcome": "The top is a saddle that was converged on DFT's forces, with a negative curvature along its mode. DFT relaxations from its two sides gave the structures before and after it. Those could stop at 0.05 eV/Å, so either may be a shelf and no true minimum.", "top_above_the_reactants_eV": {"rev-vdW-DF2": 0.75, "r²SCAN+rVV10": 0.77, "optB88-vdW": 1.0, "RPBE": 1.06, "range": "0.31 eV, 35% of their mean size (0.25 eV without RPBE)"}, "reaction_energy_eV": {"rev-vdW-DF2": -0.08, "r²SCAN+rVV10": -0.1, "optB88-vdW": 0.12, "RPBE": 0.23, "range": "0.33 eV, 249% of their mean size (0.22 eV without RPBE)", "signs": "differ"}, "rates": {"about": "By transition-state theory, at kT/h over the highest in free energy of the top and the two sides, with no tunnelling, diffusion or count of equivalent paths. Where two fragments meet, a constant is per site, and is to be multiplied by both coverages. The adsorbate's atoms vibrate harmonically on a rigid slab, with imaginary modes and those under 50 cm⁻¹ raised to that, which understates the entropy of what is loosely bound.", "°C": [200, 300, 400], "forward": {"rev-vdW-DF2_zero_point_change_to_the_top_eV": -0.14, "rev-vdW-DF2_prefactor_over_the_top_at_300_°C_per_s": "2.3e+12", "log10_rate_constant_per_s": {"rev-vdW-DF2": [5.8, 7.0, 7.8], "r²SCAN+rVV10": [5.6, 6.9, 7.7], "optB88-vdW": [3.2, 4.8, 6.0], "RPBE": [2.6, 4.3, 5.6], "range": [3.2, 2.7, 2.2], "range_without_RPBE": [2.6, 2.2, 1.8]}}, "backward": {"rev-vdW-DF2_zero_point_change_to_the_top_eV": -0.02, "rev-vdW-DF2_prefactor_over_the_top_at_300_°C_per_s": "3.6e+12", "log10_rate_constant_per_s": {"rev-vdW-DF2": [3.9, 5.4, 6.5], "r²SCAN+rVV10": [3.5, 5.1, 6.2], "optB88-vdW": [3.4, 5.0, 6.2], "RPBE": [4.0, 5.5, 6.5], "range": [0.6, 0.5, 0.3], "range_without_RPBE": [0.5, 0.4, 0.3]}}}, "in_rev-vdW-DF2": {"apart": {"C2H5*": "C to 1 Si", "C2H4*": "C to 1 Ru (×2)", "H*": "H to 1 Ru"}, "along_the_path": {"before": {"eV_against_the_top_on_the_structures_mesh": -0.15, "parting_C4–H5_Å": 1.17, "bonded": "C to 1 Ru (×2); H to 1 Ru"}, "top": {"eV_against_the_top_on_the_structures_mesh": 0.0, "parting_C4–H5_Å": 1.54, "bonded": "C to 1 Ru (×2); H to 1 Ru"}, "after": {"eV_against_the_top_on_the_structures_mesh": -0.35, "parting_C4–H5_Å": 2.54, "bonded": "C to 1 Ru (×2); H to 2 Ru and 1 Si"}}, "at_the_top": {"bonds_to_the_slab_Å": {"C1–Ru(s)": [2.22], "C4–Ru(s)": [2.3], "H5–Ru(s)": [1.74]}, "own_bonds_Å": {"C1–H2": 1.09, "C1–H3": 1.09, "C1–C4": 1.43, "C4–H6": 1.09, "C4–H7": 1.1}, "bader_charge_e": -0.11, "bader_charges_e": {"C1": -0.13, "H2": 0.04, "H3": 0.04, "C4": -0.1, "H5": -0.09, "H6": 0.06, "H7": 0.06}, "work_function_eV": {"clean": 5.14, "with_it": 4.46}, "d_band_centre_of_the_bonded_atoms_when_clean_eV": -1.33, "largest_move_of_a_slab_atom_Å": 0.34, "wavenumbers_cm-1": "771i 97 115 132 323 420 486 740 857 956 971 1059 1159 1200 1409 1453 1544 2999 3001 3073 3093", "structure_Å": "C1 0.00 0.00 2.22; H2 -0.95 0.46 2.49; H3 0.87 0.64 2.37; C4 0.15 -1.41 2.40; H5 -0.08 -2.29 1.17; H6 1.14 -1.80 2.67; H7 -0.68 -1.95 2.85; Ru(s) 0.02 -0.88 0.17"}}, "run_times": ["a search for a fragment's poses with the learned potential PET-MAD (71 atoms): 113 s on 16 vCPUs (AMD EPYC).", "a search for a step's saddles with the learned potential PET-MAD (71 atoms): 792 s on 16 vCPUs (Intel Xeon).", "rev-vdW-DF2 search for a saddle and its ends in our DFT code, with the learned potential PET-MAD choosing the steps (71 atoms): 679 s on 16 vCPUs (AMD EPYC).", "rev-vdW-DF2 relaxation of a slab in our DFT code (64 atoms): 22 s on 16 vCPUs (AMD EPYC).", "rev-vdW-DF2 single point on a slab in our DFT code, with a search for lower electronic states, 3 runs (64 to 71 atoms): 13 to 378 s each on 16 vCPUs (AMD EPYC, Intel Xeon).", "r²SCAN+rVV10 single point on a slab in our DFT code, with a search for lower electronic states, 2 runs (64 to 71 atoms): 57 to 68 s each on 16 vCPUs (AMD EPYC).", "optB88-vdW single point on a slab in our DFT code, with a search for lower electronic states, 2 runs (64 to 71 atoms): 25 to 96 s each on 16 vCPUs (AMD EPYC, Intel Xeon).", "RPBE single point on a slab in our DFT code, with a search for lower electronic states, 2 runs (64 to 71 atoms): 15 to 63 s each on 16 vCPUs (AMD EPYC, Intel Xeon).", "searches for saddles and their ends with a learned potential, and not DFT (71 atoms): 25 s on one shared H100.", "rev-vdW-DF2 force constants of an adsorbate by finite differences in our DFT code, 2 runs (71 atoms): 222 to 246 s each on 16 vCPUs (AMD EPYC, Intel Xeon)."]}